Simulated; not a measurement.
{"title": "SiH₄(g) → SiH₃* + H*, at the two atoms of the upper terrace's last dimer (bare Si and bare Si) on otherwise H-covered Si(001)-2×1 with rebonded SB steps", "sort": "dissociative adsorption", "process": "epitaxy on Si from the vapour, or its doping, pretreatment or contamination", "equation": "SiH₄(g) → SiH₃* + H*", "surface": "H-covered Si(001)-2×1 with rebonded SB steps: a strip of the top layer, three dimers long, that repeats every eight surface spacings. The steps cross its dimer rows, and the lower terrace's first atoms are bonded to their edges. Each dangling bond bears H, except at the reacting site. The site is the two atoms of the upper terrace's last dimer (Si and Si), which are bare. What it costs to uncover a site isn't counted. In the equation, * marks a group on the surface.", "molecules": ["silane"], "series": [{"series": "dissociative adsorption, as the site changes (reaction: SiH₄(g) → SiH₃* + H*; crystal: Si; face: (001)-2×1 with rebonded SB steps; cover of the other sites: H)", "what_changes": "the site", "here": "at the two atoms of the upper terrace's last dimer (bare Si and bare Si)"}, {"series": "dissociative adsorption, as the cover of the other sites changes (reaction: SiH₄(g) → SiH₃* + H*; crystal: Si; face: (001)-2×1 with rebonded SB steps; at the two atoms of the upper terrace's last dimer (bare Si and bare Si))", "what_changes": "the cover of the other sites", "here": "H"}, {"series": "dissociative adsorption, as the reaction changes (crystal: Si; face: (001)-2×1 with rebonded SB steps; cover of the other sites: H; at the two atoms of the upper terrace's last dimer (bare Si and bare Si))", "what_changes": "the reaction", "here": "SiH₄(g) → SiH₃* + H*"}], "method": {"slab": "The slab has 7 atomic layers, and was built at the bulk's r²SCAN+rVV10 lattice constants. Its lowest two layers are held, as is the underside's ending of H. The top's reconstruction and cover were chosen, and weren't tested against others. For this record DFT relaxed all but the 128 held atoms of the slab's 294 (Si₂₀₄H₉₀), in a periodic cell of 15.37 by 30.75 Å at 90° (4.73 nm²) that is 27.5 Å high.", "dft": "Plane-wave PAW DFT in our DFT code, with a cutoff of 510 eV (around which the plane waves fade out), the single k-point (0.25, 0.25), Gaussian smearing of 0.02 eV and a dipole correction. Each gas is one molecule in a box, at the same cutoff. Structures were converged on r²SCAN+rVV10's own forces, to 0.03 eV/Å unless a doubt says otherwise, by our optimiser, in which a learned potential only chooses the next point. Each energy is then a single point with a search for lower electronic states, magnetic ones included. The values in HSE06-D3(BJ), rev-vdW-DF2 and RPBE are such single points on r²SCAN+rVV10's structures, and not those methods' own minima or saddles. RPBE has no dispersion term, so can put a state that dispersion binds, as it does a large adsorbed molecule, far too high.", "search": "Paths were searched with the potential PET-MAD (PET-MAD-S 1.6, learned from r²SCAN without spin), with D3(BJ) added. From 2 choices of reacting atoms it relaxed 97 poses with the bonds half made, tried to climb from 4 of them to saddles, and drove the bonds from 10 other starts, and found 10 paths, repeats included. 3 of the lowest paths were then tried in DFT. The record gives one that runs downhill from the gas if there is one, and otherwise the lowest, preferring those without side reactions. Each saddle has a negative curvature in DFT, and was followed down on both sides. A lower path, or another reaction altogether, may exist. Any barrier between the gas and the path's start wasn't searched for in DFT.", "clusters": "A value “on a cluster” is the slab's in HSE06-D3(BJ), plus the named method's less HSE06-D3(BJ)'s on H16Si10, which is cut from each structure around the reacting atoms, with H on its 12 cut bonds. A gas is its own cluster. Those runs are our DFT code's, all-electron and scalar-relativistic, with the functionals in x2c-TZVPPall with added diffuse functions, and with no counterpoise correction. CCSD(T) is on restricted Hartree–Fock orbitals, with a frozen core and frozen natural orbitals, in x2c-TZVPPall, and MP2 adds the step to x2c-QZVPPall with diffuse functions, without extrapolating. Whatever the cluster leaves out, such as most of a molecule's binding by dispersion, stays the hybrid's. As a test of the cut, the change from r²SCAN+rVV10 to HSE06-D3(BJ) in the barrier differs by 0.07 eV between cluster and slab, or 32% of that value.", "zero_point_terms": "They are harmonic, from the vibrations of 11 atoms at and around the reacting bonds, with all the others held. Each is for r²SCAN+rVV10's own states, and needn't suit a method whose value is between others."}, "known_errors": ["This sort of step missed our check against measurements. Against 3 measured activation energies of hydrides' and HCl's sticking on Si(001) and Ge(001), with zero-point terms added and the lowest of our mechanisms for each, r²SCAN+rVV10 was off by 0.33 eV on average (98% of their mean size), and too low in each. On the same structures the error was 0.26 eV (77%) in HSE06-D3(BJ), 0.21 eV (62%) in rev-vdW-DF2, 0.19 eV (57%) in RPBE. An apparent activation energy of sticking is only a rough measure of the saddle's energy from the gas.", "In 94 random steps of this kind, a second search with two to four times the tries found a path more than 0.1 eV lower, or one with no barrier, in 6, where barriers averaged 1.0 eV. Six slower ones hadn't ended, and neither search can find a mechanism that wasn't among its routes.", "On our structures, mostly of non-metals, VASP's single points repeated 133 of r²SCAN+rVV10's barriers to 0.008 eV on average (1% of their mean size), and 159 reaction energies to 0.012 eV (1%). A finer k-mesh moved such values by under 0.01 eV on average (under 1%), and by 0.17 eV at most.", "Energies are electronic ones, extrapolated to no smearing, with no zero-point, thermal or entropy terms and no spin–orbit coupling. They hold for this slab and coverage, and the slab's size wasn't varied for this case."], "reacting_bonds": {"site_and_mechanism": "SiH₃ goes to a surface Si atom and H to the other", "bonds_to_form": ["Si295–Si4", "H296–Si3"], "bonds_to_break": ["Si295–H296"]}, "outcome": "One saddle was found on the path.", "values": [{"quantity": "barrier", "definition": "The energy of the saddle less that of the adsorbed complex. The path itself starts 0.06 eV above the latter, and no barrier between those two was calculated.", "eV": {"r²SCAN+rVV10": 0.21, "CCSD(T) on a cluster": 0.48, "HSE06-D3(BJ)": 0.22, "rev-vdW-DF2": 0.27, "RPBE": 0.14, "ωB97M-V on a cluster": 0.3}, "agreement": "The slab's 3 methods with dispersion span 0.06 eV, or 29% of r²SCAN+rVV10's value.", "zero_point_term_to_add_eV": {"r²SCAN+rVV10": 0.0}}, {"quantity": "saddle's energy from the gas", "definition": "The energy of the saddle less that of the reactants apart. It's negative where the saddle lies below the gas's level.", "eV": {"r²SCAN+rVV10": -0.02, "CCSD(T) on a cluster": 0.2, "HSE06-D3(BJ)": -0.12, "rev-vdW-DF2": 0.03, "RPBE": 0.31, "ωB97M-V on a cluster": -0.01}, "agreement": "The slab's 3 methods with dispersion lie on both sides of zero, and span 0.15 eV.", "zero_point_term_to_add_eV": {"r²SCAN+rVV10": 0.02}}, {"quantity": "reverse barrier", "definition": "The energy of the saddle less that of the path's end.", "eV": {"r²SCAN+rVV10": 2.23, "CCSD(T) on a cluster": 2.37, "HSE06-D3(BJ)": 2.22, "rev-vdW-DF2": 2.1, "RPBE": 2.12, "ωB97M-V on a cluster": 2.33}, "agreement": "The slab's 3 methods with dispersion span 0.13 eV, or 6% of r²SCAN+rVV10's value.", "zero_point_term_to_add_eV": {"r²SCAN+rVV10": -0.03}}, {"quantity": "largest rise", "definition": "Each method's own largest rise from one state to a later one, between the reactants and the products, among the states that it calculated. In r²SCAN+rVV10 it's from the adsorbed complex to the saddle.", "eV": {"r²SCAN+rVV10": 0.21, "CCSD(T) on a cluster": 0.48, "HSE06-D3(BJ)": 0.22, "rev-vdW-DF2": 0.27, "RPBE": 0.31, "ωB97M-V on a cluster": 0.3}, "agreement": "The slab's 3 methods with dispersion span 0.06 eV, or 29% of r²SCAN+rVV10's value.", "zero_point_term_to_add_eV": {"r²SCAN+rVV10": 0.0}}, {"quantity": "adsorption energy", "definition": "The energy of the adsorbed complex less that of the reactants apart. It's negative where the gas binds, before it reacts. Only places near the reacting sites were searched.", "eV": {"r²SCAN+rVV10": -0.23, "CCSD(T) on a cluster": -0.28, "HSE06-D3(BJ)": -0.34, "rev-vdW-DF2": -0.24, "RPBE": 0.17, "ωB97M-V on a cluster": -0.31}, "agreement": "The slab's 3 methods with dispersion agree on the sign, and span 0.11 eV, or 48% of r²SCAN+rVV10's value. RPBE, without dispersion, has the opposite sign to r²SCAN+rVV10.", "zero_point_term_to_add_eV": {"r²SCAN+rVV10": 0.02}}, {"quantity": "reaction energy", "definition": "The energy of the path's end less that of the reactants apart. It's negative where the step releases energy. The product is the minimum in which this path ends, and may not be the lowest.", "eV": {"r²SCAN+rVV10": -2.25, "CCSD(T) on a cluster": -2.17, "HSE06-D3(BJ)": -2.34, "rev-vdW-DF2": -2.07, "RPBE": -1.81, "ωB97M-V on a cluster": -2.33}, "agreement": "The slab's 3 methods with dispersion agree on the sign, and span 0.27 eV, or 12% of r²SCAN+rVV10's value. RPBE, without dispersion, has the same sign as r²SCAN+rVV10.", "zero_point_term_to_add_eV": {"r²SCAN+rVV10": 0.05}}], "rate_constants": {"about": "log₁₀ of rates in s⁻¹ over one saddle at one site, by harmonic transition-state theory. Each takes its method's energies, and r²SCAN+rVV10's quantum vibrations of the atoms that the zero-point terms cover, with those under 50 cm⁻¹ raised to that. The spread is that of the methods with dispersion. It isn't the whole error, since tunnelling, other paths, anharmonic motion and the other atoms' entropy are left out. None is given where a barrier is too low for the theory, or from a molecule that the method binds by under 3kT. They haven't been checked against measurements, and aren't rates of growth or etching.", "tables": [{"of": "From the gas over the saddle. It's for a free site and an ideal gas at 1 Torr, and holds while adsorbed molecules mostly desorb again. None is given where they would mostly fill the site.", "rates": [{"celsius": 400, "log10_per_second": {"r²SCAN+rVV10": 2.4, "CCSD(T) on a cluster": 0.8, "HSE06-D3(BJ)": 3.2, "rev-vdW-DF2": 2.0, "RPBE": 0.0, "ωB97M-V on a cluster": 2.3}, "spread_in_decades": 2.4}, {"celsius": 600, "log10_per_second": {"r²SCAN+rVV10": 2.5, "CCSD(T) on a cluster": 1.3, "HSE06-D3(BJ)": 3.1, "rev-vdW-DF2": 2.2, "RPBE": 0.6, "ωB97M-V on a cluster": 2.5}, "spread_in_decades": 1.8}, {"celsius": 800, "log10_per_second": {"r²SCAN+rVV10": 2.7, "CCSD(T) on a cluster": 1.6, "HSE06-D3(BJ)": 3.1, "rev-vdW-DF2": 2.4, "RPBE": 1.1, "ωB97M-V on a cluster": 2.6}, "spread_in_decades": 1.5}, {"celsius": 1000, "log10_per_second": {"r²SCAN+rVV10": 2.8, "CCSD(T) on a cluster": 1.9, "HSE06-D3(BJ)": 3.2, "rev-vdW-DF2": 2.6, "RPBE": 1.5, "ωB97M-V on a cluster": 2.7}, "spread_in_decades": 1.3}]}, {"of": "From the adsorbed complex over the saddle. The molecule can desorb instead, so this doesn't rank gases by how readily they react.", "rates": [{"celsius": 400, "log10_per_second": {"r²SCAN+rVV10": 9.3, "CCSD(T) on a cluster": 7.3, "HSE06-D3(BJ)": 9.2, "rev-vdW-DF2": 8.9, "RPBE": null, "ωB97M-V on a cluster": 8.6}, "spread_in_decades": 2.0}, {"celsius": 600, "log10_per_second": {"r²SCAN+rVV10": null, "CCSD(T) on a cluster": 8.1, "HSE06-D3(BJ)": 9.6, "rev-vdW-DF2": null, "RPBE": null, "ωB97M-V on a cluster": 9.1}}, {"celsius": 800, "log10_per_second": {"r²SCAN+rVV10": null, "CCSD(T) on a cluster": null, "HSE06-D3(BJ)": 9.8, "rev-vdW-DF2": null, "RPBE": null, "ωB97M-V on a cluster": 9.4}}]}, {"of": "Backwards from the path's end over the saddle.", "rates": [{"celsius": 400, "log10_per_second": {"r²SCAN+rVV10": -3.8, "CCSD(T) on a cluster": -4.9, "HSE06-D3(BJ)": -3.7, "rev-vdW-DF2": -2.8, "RPBE": -3.0, "ωB97M-V on a cluster": -4.5}, "spread_in_decades": 2.1}, {"celsius": 600, "log10_per_second": {"r²SCAN+rVV10": 0.0, "CCSD(T) on a cluster": -0.9, "HSE06-D3(BJ)": 0.1, "rev-vdW-DF2": 0.7, "RPBE": 0.6, "ωB97M-V on a cluster": -0.6}, "spread_in_decades": 1.6}, {"celsius": 800, "log10_per_second": {"r²SCAN+rVV10": 2.3, "CCSD(T) on a cluster": 1.7, "HSE06-D3(BJ)": 2.4, "rev-vdW-DF2": 3.0, "RPBE": 2.9, "ωB97M-V on a cluster": 1.9}, "spread_in_decades": 1.3}, {"celsius": 1000, "log10_per_second": {"r²SCAN+rVV10": 4.0, "CCSD(T) on a cluster": 3.4, "HSE06-D3(BJ)": 4.0, "rev-vdW-DF2": 4.5, "RPBE": 4.4, "ωB97M-V on a cluster": 3.6}, "spread_in_decades": 1.1}]}]}, "states": {"about": "All of these are r²SCAN+rVV10's, unless a key names another method. An atom's number is its place in the cell, and a bonded neighbour is any atom within about 1.3 times the sum of the covalent radii, which at a saddle can be a mere contact. Energies count from the surface before the step, with any arriving gas far away. An imaginary wavenumber is from DFT's curvature along a direction that the optimiser's model gave, so its size is a lower limit. Stiff vibrations are the harmonic ones above 1300 cm⁻¹, of the atoms around the reacting bonds alone. Bader's charges are left out where their basins were doubtful, and on a slab with covalent bonds between like atoms, where their signs can mislead. Löwdin's are on another scale, and are too positive by the electrons that their orbitals miss, as their mean shows. Atoms' moments are Hirshfeld's. A slab's gap and edges are those of the whole thin slab at its k-points, surface states and underside included, so they aren't the material's own. Those points omit Γ, so they can overstate even the slab's gap, and serve only to compare states. Where a molecule has no bound empty level, its LUMO is a state of its box. The dipole is the whole cell's, and is positive where its positive end is on top.", "in_order": [{"state": "the surface before the step", "is": "a minimum", "bonded_neighbours_Å": {"Si3": "Si4 2.25, Si27 2.40, Si31 2.41", "Si4": "Si3 2.25, Si32 2.42, Si28 2.43"}, "loewdin_charges_e": {"Si3": 0.1, "Si4": -0.06, "mean of all atoms": 0.04}, "moments_muB": {"cell": 0.0, "Si4": -0.17, "Si3": 0.15}, "gap_eV": {"r²SCAN+rVV10": 0.88, "HSE06-D3(BJ)": 1.2}, "band_edges_from_the_vacuum_eV": {"r²SCAN+rVV10": {"highest_filled": -4.82, "lowest_empty": -3.94}, "HSE06-D3(BJ)": {"highest_filled": -4.94, "lowest_empty": -3.75}}, "dipole_e_Å": 0.43}, {"state": "the arriving gas", "is": "a molecule of SiH₄", "lengths_Å": {"Si295–H296": 1.48}, "stiff_vibrations_per_cm": [2237, 2242, 2243, 2244], "bonded_neighbours_Å": {"Si295": "H298 1.48, H297 1.48, H296 1.48, H299 1.48", "H296": "Si295 1.48"}, "loewdin_charges_e": {"Si295": 0.56, "H296": -0.08, "mean of all atoms": 0.05}, "homo_lumo_gap_eV": {"r²SCAN+rVV10": 8.81, "HSE06-D3(BJ)": 9.0}}, {"state": "the adsorbed complex", "is": "a minimum off the path, the lowest that was found with the gas whole, which may lie at another site", "energy_eV": -0.23, "lengths_Å": {"Si295–H296": 1.48, "Si295–Si4": 3.84, "Si295–H269": 3.1}, "stiff_vibrations_per_cm": [2214, 2217, 2230, 2237], "bonded_neighbours_Å": {"Si4": "Si3 2.25, Si28 2.39, Si32 2.42", "H269": "Si1 1.49", "Si295": "H298 1.48, H297 1.48, H299 1.48, H296 1.48", "H296": "Si295 1.48"}, "loewdin_charges_e": {"Si4": 0.11, "H269": -0.06, "Si295": 0.53, "H296": -0.1, "mean of all atoms": 0.04}, "moments_muB": {"cell": 0.0, "Si3": 0.14, "Si4": -0.11}, "gap_eV": {"r²SCAN+rVV10": 0.87, "HSE06-D3(BJ)": 1.21}, "dipole_e_Å": 0.46}, {"state": "the path's start", "is": "a minimum", "energy_eV": -0.17, "lengths_Å": {"Si295–Si4": 3.79, "H296–Si3": 2.0, "Si295–H296": 1.53}}, {"state": "the saddle", "is": "a saddle", "energy_eV": -0.02, "lengths_Å": {"Si295–Si4": 2.93, "H296–Si3": 1.64, "Si295–H296": 1.66}, "angles_deg": {"H296–Si295–Si4": 80, "Si295–H296–Si3": 117}, "imaginary_wavenumber_per_cm": 150, "stiff_vibrations_per_cm": [1639, 2122, 2224, 2271], "bonded_neighbours_Å": {"Si3": "H296 1.64, Si4 2.37, Si27 2.44, Si31 2.46, Si295 2.80", "Si4": "Si3 2.37, Si32 2.47, Si28 2.47", "Si295": "H298 1.47, H299 1.48, H297 1.50, H296 1.66, Si3 2.80", "H296": "Si3 1.64, Si295 1.66"}, "loewdin_charges_e": {"Si3": 0.23, "Si4": -0.2, "Si295": 0.65, "H296": -0.06, "mean of all atoms": 0.04}, "gap_eV": {"r²SCAN+rVV10": 0.99, "HSE06-D3(BJ)": 1.37}, "dipole_e_Å": 0.63}, {"state": "the path's end", "is": "a minimum", "energy_eV": -2.25, "lengths_Å": {"Si295–Si4": 2.34, "H296–Si3": 1.49, "Si295–H296": 3.74}, "stiff_vibrations_per_cm": [2147, 2196, 2206, 2209], "bonded_neighbours_Å": {"Si3": "H296 1.49, Si4 2.42, Si27 2.44, Si31 2.46", "Si4": "Si295 2.34, Si3 2.42, Si28 2.44, Si32 2.46", "Si295": "H298 1.49, H297 1.49, H299 1.49, Si4 2.34", "H296": "Si3 1.49"}, "loewdin_charges_e": {"Si3": 0.16, "Si4": 0.01, "Si295": 0.41, "H296": -0.05, "mean of all atoms": 0.04}, "gap_eV": {"r²SCAN+rVV10": 1.42, "HSE06-D3(BJ)": 1.85}, "dipole_e_Å": 0.46}]}, "structures": {"about": "Positions in Å of the reacting groups and the atoms that hold them, with the vacuum along +z. The slab is periodic in its plane, so two bonded atoms may be printed a cell apart. The minima and saddles are r²SCAN+rVV10's.", "the path's start": "Si3 8.66 15.07 14.54; Si4 10.92 15.06 15.08; Si27 7.74 13.07 13.56; Si28 11.47 13.17 13.60; Si31 7.81 17.24 13.78; Si32 11.41 17.13 13.83; Si295 8.21 15.47 17.69; H296 7.71 15.07 16.30; H297 7.00 15.63 18.53; H298 9.07 14.36 18.17; H299 8.94 16.74 17.56", "the saddle": "Si3 8.59 15.08 14.64; Si4 10.92 15.07 15.06; Si27 7.74 13.06 13.55; Si28 11.47 13.16 13.59; Si31 7.80 17.25 13.78; Si32 11.41 17.15 13.82; Si295 9.13 15.37 17.37; H296 8.03 15.07 16.17; H297 7.90 15.51 18.21; H298 9.83 14.18 17.88; H299 9.78 16.70 17.42", "the path's end": "Si3 8.40 15.07 14.89; Si4 10.82 15.07 14.90; Si27 7.75 13.13 13.57; Si28 11.47 13.14 13.56; Si31 7.80 17.18 13.80; Si32 11.41 17.18 13.80; Si295 11.56 15.12 17.12; H296 7.92 15.07 16.31; H297 10.98 16.29 17.83; H298 11.16 13.88 17.84; H299 13.04 15.22 17.17"}, "run_times": ["relaxations with the learned potential PET-MAD and D3(BJ) (294 atoms): 118 s on 8 vCPUs (AMD EPYC).", "search for the step's paths with the learned potential PET-MAD and D3(BJ) (299 atoms): 4,184 s on 16 vCPUs (AMD EPYC).", "r²SCAN+rVV10 relaxation in our DFT code, with the learned potential PET-MAD choosing the steps, 2 runs (294 atoms): 237 to 289 s each on 16 vCPUs (AMD EPYC).", "a run of our DFT code that needed more memory, 2 runs (294 atoms): 189 to 251 s each on 16 vCPUs (AMD EPYC).", "r²SCAN+rVV10 single point in our DFT code, with a search for lower electronic states, 8 runs (294 to 299 atoms): 239 to 1,116 s each on 32 vCPUs (AMD EPYC, Intel Xeon).", "r²SCAN+rVV10 relaxation of a molecule in our DFT code, with the learned potential PET-MAD choosing the steps (5 atoms): 19 s on 8 vCPUs (AMD EPYC).", "r²SCAN+rVV10 single point of a molecule in our DFT code, with a search for lower electronic states (5 atoms): 20 s on 8 vCPUs (AMD EPYC).", "r²SCAN+rVV10 search for saddles and their ends in our DFT code, with the learned potential PET-MAD choosing the steps (299 atoms): 2,895 s on 32 vCPUs (AMD EPYC).", "r²SCAN+rVV10 relaxation in our DFT code, with the learned potential PET-MAD choosing the steps, 3 runs (299 atoms): 477 to 1,664 s each on 32 vCPUs (AMD EPYC).", "rev-vdW-DF2 single point of a molecule in our DFT code, with a search for lower electronic states (5 atoms): 10 s on 8 vCPUs (AMD EPYC).", "RPBE single point of a molecule in our DFT code, with a search for lower electronic states (5 atoms): 6 s on 8 vCPUs (AMD EPYC).", "HSE06-D3(BJ) single point of a molecule in our DFT code, with a search for lower electronic states (5 atoms): 15 s on 8 vCPUs (AMD EPYC).", "rev-vdW-DF2 single point in our DFT code, with a search for lower electronic states (294 atoms): 300 s on 32 vCPUs (AMD EPYC).", "RPBE single point in our DFT code, with a search for lower electronic states (294 atoms): 329 s on 32 vCPUs (AMD EPYC).", "HSE06-D3(BJ) single point in our DFT code, with a search for lower electronic states (294 atoms): 73 s on one H200.", "rev-vdW-DF2 single points on 3 structures in our DFT code, with a search for lower electronic states (299 atoms): 615 s on 32 vCPUs (AMD EPYC).", "RPBE single points on 3 structures in our DFT code, with a search for lower electronic states (299 atoms): 599 s on 32 vCPUs (AMD EPYC).", "HSE06-D3(BJ) single points on 3 structures in our DFT code, with a search for lower electronic states (299 atoms): 244 s on one H200.", "r²SCAN+rVV10 force constants by finite differences in our DFT code (299 atoms): 21,712 s on 32 vCPUs (AMD EPYC).", "r²SCAN+rVV10 force constants by finite differences in our DFT code, 3 runs (294 to 299 atoms): 1,697 to 3,252 s each on 16 vCPUs (AMD EPYC).", "r²SCAN+rVV10 force constants by finite differences in our DFT code (5 atoms): 48 s on 8 vCPUs (AMD EPYC).", "single points of a molecule or a capped cluster in HSE06-D3(BJ), ωB97M-V, r²SCAN+rVV10, in a triple-zeta basis, in our DFT code, 5 runs (5 to 26 atoms): 3 to 39 s each on 8 vCPUs (AMD EPYC).", "CCSD(T) of a molecule or a capped cluster in a triple-zeta basis, with MP2 in a quadruple-zeta one, in our DFT code, 4 runs (21 to 26 atoms): 79 to 375 s each on 32 vCPUs (AMD EPYC, Intel Xeon).", "CCSD(T) of a molecule or a capped cluster in a triple-zeta basis, with MP2 in a quadruple-zeta one, in our DFT code (5 atoms): 4 s on 8 vCPUs (AMD EPYC)."]}